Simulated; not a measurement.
{"formula": "HeAs2O3", "space_group": "Fd-3m", "property": "Bader charges", "method": {"name": "r²SCAN+rVV10, with Bader's analysis of the density", "program": "our DFT code", "known_error": "In our tests on over 100 crystals, our DFT code's and VASP's mean charges of an element differed by 0.01 e in the median, and by about 0.3 e at most, in perchlorates, where our DFT code's match a calculation with all the electrons."}, "notes": ["A Bader charge is not an oxidation state: in a salt it's usually smaller, and in an alloy it also counts how the atoms share the space.", "Our own script averages the atoms' charges, and gives any maximum of the density on a bond between two like atoms of a non-metal or metalloid to those atoms.", "The remaining notes are on the crystal's structure and ground state.", "In a crystal of molecules, the gap in r²SCAN+rVV10 was typically 35 to 45% narrower than by G₀W₀ in our tests."], "values": {"mean_charges_e": {"He": -0.02, "As": 1.86, "O": -1.23}, "mean_basin_volumes_Å3": {"He": 10.1, "As": 17.4, "O": 14.0}}, "structure": {"origin_choice": 2, "cell": {"a": 11.184}, "sites": [["He", "16c", 0, 0, 0], ["As", "32e", 0.2728, 0.2728, 0.2728], ["O", "48f", 0.4519, 0.125, 0.125]], "relaxed_in": "r²SCAN+rVV10", "starting_structure": "a calculated one from the Materials Cloud three-dimensional crystals database, as copied in the data set Massive Atomic Diversity"}, "ground_state": {"method": "r²SCAN+rVV10", "program": "our DFT code", "energy_above_hull_meV_per_atom": 14, "magnetic_order": "none"}, "run_times": {"this_property": ["Our DFT code, r²SCAN+rVV10 single point with Bader charges (24 atoms, 5×5×5 k-mesh): 61 s on 4 vCPUs (Intel Xeon)."]}}